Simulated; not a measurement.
{"formula": "Mn2InO5", "space_group": "Pbam", "property": "relaxed structure and formation energy", "method": {"name": "r²SCAN+U (U = 1.7 eV on Mn)", "program": "dft", "known_error": "On oxides and halides with a U in our tests, it missed measured formation enthalpies by 0.03 eV per atom and volumes by 1% on average. Its competing phases and elements may have used any of our builds. Put on one zero, their energies agreed within 0.13 meV per atom in nine of ten, but about one magnetic run in fifty ended in another state."}, "notes": ["The hull is built from a list of measured and predicted phases of these elements, in the same method. Most of those were relaxed by a learned potential and then loosely by DFT, which in a few left the potential's cell as it was.", "The energies of the metals with a U, and of O₂, F₂ and Cl₂, each have a shift that is fitted to measured formation enthalpies.", "A label such as Mn1 counts that element's sites, in the structure's order.", "The formation energy is relative to Mn's fitted energy, tetragonal In and O₂'s fitted energy.", "The relaxed crystal is itself among the listed phases, one from the Materials Project.", "In our tests on oxides, the gap in r²SCAN with a U missed measured ones by 0.5 eV on average, and was about as often too wide as too narrow.", "r²SCAN+U can choose the wrong magnetic order, or give one to a crystal that really has none."], "caution": "Some of these results are doubtful; see the notes after them.", "structure": {"cell": {"a": 7.627, "b": 8.02, "c": 5.62}, "sites": [["Mn", "4e", 0, 0, 0.2437], ["Mn", "4g", 0.1044, 0.3434, 0], ["In", "4h", 0.1537, 0.6469, 0.5], ["O", "4f", 0, 0.5, 0.2369], ["O", "4g", 0.1294, 0.9014, 0], ["O", "4h", 0.1432, 0.9174, 0.5], ["O", "8i", 0.1398, 0.1919, 0.2501]], "relaxed_in": "r²SCAN+U (U = 1.7 eV on Mn)", "before_relaxation": {"source": "a calculated one from the Materials Project", "space_group": "Pbam", "cell": {"a": 7.45, "b": 8.347, "c": 5.709}, "sites": [["Mn", "4e", 0, 0, 0.2468], ["Mn", "4g", 0.0972, 0.3469, 0], ["In", "4h", 0.1453, 0.6621, 0.5], ["O", "4f", 0, 0.5, 0.2374], ["O", "4g", 0.1412, 0.9161, 0], ["O", "4h", 0.1551, 0.9299, 0.5], ["O", "8i", 0.1239, 0.2006, 0.2586]]}}, "values": {"formation_energy_eV_per_atom": -1.936, "energy_above_hull_meV_per_atom": 6, "band_gap_eV": 1.44, "gap_is_direct": true, "least_direct_gap_eV": 1.44, "density_g_per_cm3": 5.89, "volume_Å3_per_atom": 10.74, "magnetic_order": "antiferromagnetic", "kind_of_order_is_decided_in_this_method": true, "net_moment_μB_per_formula_unit": 0.0, "dimensions_of_bonding": 3, "is_polar": false, "nearest_neighbours_Å": {"Mn–O": 1.86, "In–O": 2.14}, "neighbours": {"Mn1": "6 O (2 at 1.86, 2 at 1.87 and 2 at 1.93 Å) [MnO₆ octahedron, angles 83 to 96°]", "Mn2": "6 O (5 at 1.88 to 2.08 and 1 at 2.65 Å)", "In": "8 O (6 at 2.14 to 2.41 and 2 at 2.94 Å) [2 more O at 3.48 Å]", "O1 and O3": "2 Mn at 1.93 to 2.00 Å and 2 In at 2.17 to 2.41 Å", "O2": "4 Mn (2 at 1.86, 1 at 2.08 and 1 at 2.65 Å)", "O4": "2 Mn at 1.87 and 1.88 Å (116° apart) and 2 In at 2.14 and 2.94 Å"}, "shortest_distances_of_other_pairs_Å": {"Mn–Mn": 2.74, "Mn–In": 3.23, "In–In": 3.32}, "lowest_mixture_of_other_formulas": [{"formula": "Mn2In2O7", "space_group": "Fd-3m", "share_of_atoms": 0.688, "formation_energy_eV_per_atom": -1.908, "structure_is_from": "the Materials Project"}, {"formula": "Mn2O3", "space_group": "Pbca", "share_of_atoms": 0.312, "formation_energy_eV_per_atom": -2.018, "structure_is_from": "the Materials Project"}], "energy_above_that_mixture_meV_per_atom": 6}, "notes_on_the_results": {"notes": ["DFT reaches this structure both by itself and after a learned potential has taken the relaxation's first steps. No distortion of lower symmetry was looked for, except any that an order of spins or orbitals brings, so the crystal may be unstable against one.", "Through its 6 O, Mn1 shares edges with 4 Mn and 4 In, and corners with 2 Mn (Mn–O–Mn 128°). Through its 6 O, Mn2 shares edges with 3 Mn and 2 In, and corners with 4 Mn (Mn–O–Mn 119 to 128°) and 4 In. Through its 8 O, In shares edges with 6 Mn and 3 In, and corners with 4 Mn and 2 In.", "Learned potentials relaxed some other structures of this formula and put them higher, and DFT didn't calculate them. The nearest is in space group Cmcm, and is estimated to lie about 85 meV per atom higher.", "Occupations of the d shells' natural orbitals, out of 1 for each spin, with U = 1.7 eV on Mn: Mn1, majority 0.99 × 3, 0.50, 0.46 and minority 0.34, 0.33, 0.13 × 2, 0.12; Mn2, majority 0.99 × 3, 0.97, 0.47 and minority 0.25, 0.14, 0.09, 0.06 × 2.", "The electrons with a U may settle in several states, and this is the lowest that a search found in this cell.", "The band gap is direct, at the zone-boundary point k = (0, 0, 0.5). Here k is in the reciprocal axes of the conventional cell."]}, "run_times": {"relaxation_and_ground_state": ["The learned potential PET-OMat, first guess at the structure, which DFT may not use (32 atoms): 17 s on 4 vCPUs (AMD EPYC).", "r²SCAN+U single point, 14 runs (32 atoms, spin-polarised): from 21 s to 42 s (both of those: 24 k-points, light settings) on 4 vCPUs (AMD EPYC), summing to 7.0 min.", "r²SCAN+U single point, 40 runs (spin-polarised): from 9 s (32 atoms, 24 k-points, light settings) to 37 s (32 atoms, 120 k-points) on 16 vCPUs, summing to 10 min.", "r²SCAN+U search for the lowest filling of the orbitals, 3 runs (32 atoms, spin-polarised, light settings): from 28 s to 88 s (both of those: 12 k-points) on 4 vCPUs (AMD EPYC), summing to 3.0 min.", "r²SCAN+U relaxation, 3 runs (32 atoms, 24 k-points, spin-polarised): from 21 s (7 steps) to 23 s (6 steps) on 16 vCPUs (AMD EPYC), summing to 66 s.", "r²SCAN+U single point with band energies, 2 runs (32 atoms, 120 k-points, spin-polarised): 33 s (bands at 33 k-points) and 49 s (bands at 76 k-points) on 16 vCPUs (AMD EPYC).", "Together these used 4.0 vCPU-hours."]}}